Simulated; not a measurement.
{"formula": "Ba2MgIn", "space_group": "Cmcm", "property": "orbital make-up of the electronic states", "method": {"name": "r²SCAN, with Löwdin's projections of the states", "program": "our DFT code", "known_error": "In our tests on 61 crystals, our DFT code and VASP agreed within 0.05 eV on a centre and 1 point on a share nine times in ten, but another choice of orbitals often changes a share by 10 to 60% of itself, and typically moves a centre by 0.1 eV, or by 0.3 for an early metal's d and 0.7 for a metal's p."}, "notes": ["Our DFT code projects the states on free atoms' orbitals, made orthogonal by Löwdin's method, and our own script averages over energy, so counts and shares are approximate.", "A shell's centre is the mean energy of the middle 80% of its filled states, over all its element's atoms, and its marks are the means around their 10% and 90% points. Its count includes its share of the bonds, so a formally empty shell has one too.", "Energies are from the Fermi level, and states are counted down to −17 eV. A shell may have gaps between its marks, so its centre is a mean and needn't be a level. Weight in a distant band can pull a mark far out, and the centre too.", "Densities of states are of both spins, and are converged to about 5%, except beside narrow peaks and in dips. Those at the Fermi level are averaged over about 0.1 eV, so beside a steep edge they take in its tail.", "The rest of the states lies in shells that aren't named, such as most elements' outer s, or in no orbital, as between the atoms. Most metals' empty p shells aren't projected on, so their neighbours' counts and shares take in part of that weight.", "The empty d shell of Ba is projected on for the shares, and not for the counts.", "The d shell of Ba is wide enough to take in part of the neighbours' states, so its weight at the Fermi level can be too high.", "These states are calculated without spin–orbit coupling, which would split Ba 5p and In 5p."], "caution": "The crystal's structure or ground state is in some doubt; see the notes after the results.", "structure": {"cell": {"a": 10.854, "b": 8.944, "c": 6.377}, "sites": [["Ba", "8g", 0.173, 0.358, 0.25], ["Mg", "4a", 0, 0, 0], ["In", "4c", 0, 0.718, 0.25]], "relaxed_in": "r²SCAN", "starting_structure": "a calculated one from the Alexandria database"}, "values": {"filled_shells": {"Ba 5p": {"electrons_per_atom": 6.0, "centre_eV": -14.43, "lower_mark_eV": -14.8, "upper_mark_eV": -14.1}, "In 5s": {"electrons_per_atom": 1.7, "centre_eV": -5.2, "lower_mark_eV": -5.8, "upper_mark_eV": -2.7}, "In 5p": {"electrons_per_atom": 3.6, "centre_eV": -1.18, "lower_mark_eV": -3.4, "upper_mark_eV": -0.4}}, "states_at_the_fermi_level_per_eV_per_atom": 0.62, "mean_states_per_eV_per_atom_in_ranges_from_the_fermi_level": {"−1.5 to 0 eV": 0.77, "−0.3 to 0 eV": 0.5, "0 to 0.3 eV": 0.78, "0 to 1.5 eV": 0.88}, "shares_at_the_fermi_level_percent": {"Ba 5d": 61, "In 5p": 19, "In 5s": 1, "the rest": 20}, "states_at_the_fermi_level_per_eV_per_atom_of_its_element": {"Ba 5d": 0.75, "In 5s": 0.023, "In 5p": 0.46}}, "ground_state": {"method": "r²SCAN", "program": "our DFT code", "energy_above_hull_meV_per_atom": 0, "magnetic_order": "ferromagnetic"}, "notes_on_the_results": {"notes": ["Within 1.5 eV of the Fermi level the density of states, per eV and atom and averaged over about 0.1 eV, is highest (1.44) at the upper end of that range. Within 1.5 eV of the Fermi level it is lowest (0.37) at the lower end of that range.", "The remaining notes are on the crystal's structure and ground state.", "DFT often gives a metal weak moments that the real one lacks, so this one's may not be real."]}, "run_times": {"this_property": ["Our DFT code, r²SCAN single point with density of states, 4 runs (8 atoms, 150 k-points, 1,100-point k-mesh for the density of states, spin-polarised): 57 to 82 s each on 16 vCPUs (AMD EPYC), summing to 4.6 min.", "Of these, the runs added for the analysis of the shells (methods run: r²SCAN) used 33 vCPU-minutes.", "Of these, the runs added for the analysis of the Fermi level (methods run: r²SCAN) used 41 vCPU-minutes.", "A calculation may also rest on runs that weren't added for it."]}}